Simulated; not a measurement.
{"formula": "C7H5BrO2", "space_group": "C2/c", "property": "refractive index and optical absorption", "method": {"name": "r²SCAN+rVV10 by independent particles, moved to HSE06's gap, without excitons, local fields, phonons or spin–orbit coupling", "program": "dft", "known_error": "In our tests on three crystals of molecules or rare-gas atoms the refractive index was 6 to 9% too high, partly because their relaxed cells are denser than the measured ones."}, "notes": ["Local fields, which are strong in a molecule or a molecular ion, would lower the index most along its bonds, and can halve the birefringence, though they hardly changed a carbonate's.", "The onsets rest on HSE06's gap, which is too narrow in such crystals, and leave out excitons, which lower a real edge and so take back much of that error, or reverse it. In our two tests, that gap lay 0.3 and 0.4 eV above the measured edge of absorption.", "The remaining notes are on the crystal's structure and ground state.", "In a crystal of molecules, the gap in r²SCAN+rVV10 was typically 35 to 45% narrower than by G₀W₀ in our tests."], "structure": {"cell": {"a": 14.667, "b": 3.89, "c": 22.559, "beta": 96.64}, "sites": [["C", "8f", 0.1035, 0.1035, 0.0561], ["C", "8f", 0.1453, 0.289, 0.8918], ["C", "8f", 0.1464, 0.1137, 0.8383], ["C", "8f", 0.1876, 0.1952, 0.0956], ["C", "8f", 0.1886, 0.3678, 0.1503], ["C", "8f", 0.2275, 0.3833, 0.9241], ["C", "8f", 0.2292, 0.0381, 0.817], ["H", "8f", 0.059, 0.1571, 0.4867], ["H", "8f", 0.0807, 0.3533, 0.9079], ["H", "8f", 0.0829, 0.0324, 0.8127], ["H", "8f", 0.2273, 0.4804, 0.4658], ["H", "8f", 0.23, 0.0971, 0.2752], ["O", "8f", 0.0276, 0.2312, 0.06], ["O", "8f", 0.1176, 0.1209, 0.5144], ["Br", "8f", 0.0806, 0.4806, 0.1853]], "relaxed_in": "r²SCAN+rVV10", "starting_structure": "a measured one from the Crystallography Open Database"}, "values": {"refractive_index_at_long_wavelengths": 1.84, "electronic_permittivity": 3.37, "refractive_index_at_589_nm": 1.89, "refractive_index_at_589_nm_by_polarisation": {"along b": 1.68, "perpendicular to the ab plane": 1.89, "along a": 2.09}, "birefringence_at_long_wavelengths": 0.36, "birefringence_at_589_nm": 0.403, "abbe_number": 20, "onset_of_direct_absorption_at_1_per_μm_eV": 4.13, "onset_above_band_gap_eV": 0.0, "onset_of_direct_absorption_at_10_per_μm_eV": 4.22, "direct_absorption_at_589_nm_per_μm": 0, "efficiency_of_an_ideal_solar_cell_0.5_μm_thick_by_direct_absorption_percent": 0.0}, "ground_state": {"method": "r²SCAN+rVV10", "program": "dft", "energy_above_hull_meV_per_atom": 227, "magnetic_order": "none"}, "notes_on_the_results": {"notes": ["Every transition is moved up by 0.76 eV, which makes the least direct gap 4.13 eV, as in HSE06. That is also its band gap.", "The transition across r²SCAN+rVV10's least direct gap, at Γ, is forbidden or nearly so: its Kane energy 2|p|²/m is under 0.01 eV. The first transition at that point whose mean Kane energy is 1 eV or more lies 0.08 eV higher. But absorption is strong just above that gap, so the transition across the least direct gap doesn't describe the edge.", "Some polarisation reaches 1 per μm at 4.13 eV, and at 4.30 eV all of them do, a spread of 0.17 eV. The first polarisation lies at 5° from c and the last at 20° from a, 82° apart.", "Up to 11 eV, the mean ε₂, smoothed by 0.1 eV, has 6 peaks, of which the lowest in energy and the most prominent are 2.0 at 4.4 eV, 4.2 at 5.2 eV, 2.3 at 9.3 eV and 2.6 at 10.3 eV."]}, "run_times": {"this_property": ["HSE06 single point with band energies (60 atoms, 12 k-points, bands at 4 k-points): 47 s on 16 vCPUs (Intel Xeon).", "r²SCAN+rVV10 single point with independent-particle optics (60 atoms, 40 k-points, 20-point k-mesh for the optics, 255 bands, k·p interpolation between the k-points): 49 s on 16 vCPUs (Intel Xeon).", "r²SCAN+rVV10 single point with independent-particle optics (60 atoms, 40 k-points, 1 k-point for the optics, 86 empty bands): 43 s on 16 vCPUs (Intel Xeon).", "Together these used 37 vCPU-minutes."]}}